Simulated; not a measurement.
{"material": "amorphous SiO₂/largely crystalline HfO₂ with an oxide layer of 50% Ga and 50% Yb", "family": "dipole layers between amorphous silica and largely crystalline hafnia", "design": {"dopant": "Ga", "codopant": "Yb", "share": 50}, "added_cations_1e14_per_cm2": {"Ga": 3.63, "Yb": 3.63}, "method": "Learned potentials made this structure. NEP89 quenched the two films, and PET-MAD relaxed them, and then, with every mass set to 25 u, melted the middle of the stack at 5000 K, held it at 3200 K for 4.5 ps, cooled it to 1400 K in 9 ps and then to 100 K, and relaxed it. r²SCAN in VASP at 420 eV (PAW, Γ point, dipole correction) then relaxed it for up to 12 steps, towards 0.12 eV/Å. Atoms tagged 0 stayed where the potentials put them, and those tagged 2 moved as one body. A threshold shift is the vacuum step of a blank, which is the same stack with a layer of HfO₂, less this stack's. The learned potential is poor for open 4f shells, so it melted Lu in place of Yb, and only the DFT relaxation tells the two apart. There Yb is trivalent, with its 4f electrons held in the core, so their levels are left out of the gap. Our DFT code has no PAW file of Eu, Gd or Yb with 4f in the core, so VASP calculated these cells. The undoped ones are our DFT code's.", "check_against_measurements": "This method missed its check: for six elements, differences between mean shifts were 0.32 V off, where 0.25 was allowed and predicting no change gives 0.44. That supports a large change's direction, and not its size. The other quantities are unchecked. No measured shift was compared for Ga. No measured shift was compared for Yb.", "limits": "There is no silicon channel, gate metal or fixed charge, and the layer was put at the interface by hand. The potentials have no explicit long-range electrostatics. PET-MAD's energies favour large dipoles more than r²SCAN's do, so it probably exaggerates differences between layers. The slab's free faces can set its gap. The melt's height is fixed by an assumed volume for each oxide, which the added thickness mostly repeats.", "note": "This is one small glass. Its step scatters from glass to glass by 0.6 to 1.2 V, depending on the layer, so only the mean of many is a prediction. A state's shares are of its weight inside VASP's PAW spheres, and another division would give other shares.", "zero_of_the_shifts": "The blank only adds HfO₂ to HfO₂, which should shift nothing, yet its vacuum step lies 0.26 ± 0.05 V from that of the stack with no layer, for an unknown cause. So the zero of these shifts is unsure by about that much, and those from the blank were mostly more negative than the measured ones.", "threshold_shift_of_all_cells_V": {"mean": 0.029, "standard_error": 0.077, "cells": 128, "mean_from_the_stack_with_no_layer": 0.294}, "r2SCAN": {"vacuum_step_hafnia_less_silica_eV": -2.68, "slab_gap_eV": 4.105, "highest_filled_state_shares": {"Si": 0.0, "O": 0.95, "Hf": 0.01, "Yb": 0.03, "Ga": 0.01}, "lowest_empty_state_shares": {"Si": 0.0, "O": 0.15, "Hf": 0.85, "Yb": 0.0, "Ga": 0.0}, "threshold_shift_V": 0.986, "largest_force_left_eV_per_angstrom": 0.052, "dopants": {"Ga": {"effective_coordination_number": 4.07, "oxygen_bond_angstrom": 1.882, "share_of_its_oxygens_on_Si": 0.59, "share_of_its_oxygens_on_Hf": 0.41}, "Yb": {"effective_coordination_number": 5.5, "oxygen_bond_angstrom": 2.216, "share_of_its_oxygens_on_Si": 0.48, "share_of_its_oxygens_on_Hf": 0.62}}, "Si_O_Si_bridges": 40, "oxygens_on_one_Si": 16, "O_O_bonds": 0}, "structure_from_the_learned_potentials": {"cell_angstrom": [10.5, 10.5, 29.0], "elements": "Si O O O O O Si O O O O O Si Si O Si O O O Si O O O Si O Si Si Si O O Si Si O Si Si Si O O O Si Si O Si O O Si O O O O O Si O Si O O O O Si O Si O Si O O O O O O O O O O O O O O O Hf Hf O O O O O Hf Hf Hf Hf O O O O O O O Hf O Hf Hf O Hf O Hf Hf O O O O O Hf O O O O O O Hf O O O Hf O O Hf Hf O Hf O O Hf O Hf Hf O Hf O O O O O O Hf Hf O O Yb Yb Yb O O Ga O O Ga O O Yb Ga O O O O Ga", "tags": "11011111001111111000010010000111011000100000100000101010101000101110011111122212122121211121221121222221222111211212211212111112221221221112221111111111111111111111", "positions_angstrom": [[1.275, 2.878, 13.703], [5.862, 6.499, 14.016], [5.498, 1.942, 7.84], [5.339, 7.516, 11.742], [7.0, 2.315, 12.93], [3.531, 7.883, 9.937], [2.476, 6.756, 9.477], [9.867, 0.103, 14.892], [8.62, 5.064, 6.74], [3.021, 6.167, 8.046], [2.291, 0.128, 11.235], [6.923, 5.422, 11.844], [4.91, 8.457, 10.532], [5.57, 1.907, 13.508], [2.122, 6.324, 13.201], [3.78, 3.297, 15.457], [9.841, 7.488, 13.773], [2.45, 4.68, 5.837], [6.457, 4.384, 8.069], [3.416, 8.642, 6.301], [3.221, 0.674, 7.48], [8.136, 5.917, 9.345], [1.993, 8.897, 7.097], [6.089, 3.212, 7.017], [9.977, 9.656, 11.96], [8.752, 9.887, 7.362], [2.376, 6.126, 6.531], [6.188, 8.374, 7.852], [5.011, 3.895, 6.014], [3.911, 1.695, 9.953], [2.614, 5.225, 12.159], [3.775, 0.695, 11.228], [9.232, 0.253, 6.062], [8.304, 5.979, 10.952], [9.111, 8.51, 12.644], [0.744, 7.982, 7.623], [3.233, 3.182, 7.832], [9.786, 8.64, 7.534], [1.063, 7.513, 9.155], [7.53, 5.58, 7.856], [8.826, 3.444, 6.641], [0.48, 1.343, 7.68], [0.002, 1.269, 6.12], [3.533, 9.895, 5.27], [2.295, 5.619, 10.609], [3.462, 3.5, 6.233], [7.404, 2.807, 6.17], [4.726, 8.61, 7.234], [8.807, 0.345, 8.681], [3.287, 2.171, 5.326], [8.382, 3.798, 18.123], [3.953, 1.818, 8.381], [1.927, 3.756, 12.501], [2.821, 0.724, 5.873], [4.258, 5.149, 12.291], [9.991, 2.781, 5.713], [4.343, 1.508, 12.51], [9.069, 2.975, 8.183], [5.553, 6.112, 12.47], [6.768, 6.92, 7.434], [9.789, 1.638, 8.74], [0.836, 6.633, 6.693], [0.959, 0.024, 14.64], [7.237, 9.408, 7.188], [4.79, 9.958, 11.047], [10.342, 1.692, 10.272], [9.344, 4.918, 11.514], [3.229, 7.18, 5.62], [1.272, 0.677, 5.359], [8.518, 7.504, 11.49], [4.081, 2.011, 16.437], [6.105, 8.458, 9.445], [1.736, 0.152, 16.094], [8.784, 5.49, 20.084], [8.758, 1.908, 20.024], [10.025, 5.412, 23.68], [1.968, 5.418, 23.72], [7.536, 3.67, 21.912], [7.916, 0.014, 15.147], [0.82, 0.163, 23.3], [7.943, 8.771, 16.172], [10.062, 3.662, 21.723], [1.969, 8.912, 23.72], [8.939, 7.114, 18.011], [4.77, 5.424, 23.661], [10.297, 0.307, 19.56], [3.4, 8.917, 22.185], [9.905, 3.698, 19.551], [1.864, 5.473, 17.463], [3.958, 8.913, 20.052], [4.771, 1.923, 23.663], [9.247, 8.906, 19.928], [10.062, 7.164, 21.724], [4.811, 7.169, 21.703], [0.601, 2.155, 19.02], [5.794, 2.246, 18.892], [8.653, 5.42, 22.208], [3.721, 7.092, 17.816], [8.652, 1.92, 22.207], [0.82, 7.165, 23.302], [7.538, 7.172, 21.912], [6.061, 0.172, 23.295], [4.77, 8.921, 23.659], [2.48, 8.84, 17.284], [0.822, 3.664, 23.302], [2.282, 0.164, 21.902], [4.81, 3.667, 21.707], [1.252, 7.45, 18.333], [1.164, 1.237, 13.404], [3.513, 5.476, 20.149], [6.062, 3.671, 23.294], [6.652, 0.266, 16.898], [6.78, 10.331, 19.35], [7.21, 5.422, 23.724], [3.516, 1.819, 20.039], [2.284, 3.667, 21.905], [10.025, 8.92, 23.679], [7.834, 9.003, 18.206], [4.939, 3.188, 14.335], [1.972, 1.913, 23.719], [3.873, 10.45, 17.894], [6.062, 7.172, 23.292], [6.564, 7.587, 18.998], [0.733, 5.192, 19.269], [4.707, 7.049, 19.574], [7.427, 5.71, 18.241], [10.247, 3.26, 14.078], [3.402, 1.916, 22.188], [7.213, 1.923, 23.73], [7.534, 0.173, 21.913], [4.386, 3.678, 19.519], [7.21, 8.923, 23.725], [3.4, 5.419, 22.187], [4.89, 0.263, 19.612], [2.282, 7.167, 21.9], [8.652, 8.922, 22.206], [9.064, 0.193, 18.007], [1.413, 10.11, 18.675], [0.364, 4.459, 16.698], [4.809, 0.17, 21.706], [10.03, 1.914, 23.676], [10.06, 0.16, 21.72], [10.232, 7.016, 19.548], [7.606, 1.727, 18.108], [2.244, 2.945, 14.988], [6.532, 6.291, 16.579], [4.547, 6.794, 15.754], [2.327, 1.584, 17.816], [7.826, 6.985, 14.922], [5.865, 0.632, 14.532], [5.78, 5.127, 19.16], [1.174, 7.471, 14.213], [8.406, 4.916, 14.914], [7.876, 9.072, 13.581], [9.419, 3.656, 15.845], [8.346, 2.115, 16.144], [4.17, 8.966, 15.914], [8.404, 3.874, 13.027], [4.873, 0.209, 16.168], [2.882, 3.769, 18.201], [1.55, 9.22, 13.943], [1.958, 7.173, 15.914], [3.628, 4.834, 15.999], [0.562, 0.478, 11.435]]}, "structure_after_r2SCAN": {"cell_angstrom": [10.5, 10.5, 29.0], "elements": "Si O O O O O Si O O O O O Si Si O Si O O O Si O O O Si O Si Si Si O O Si Si O Si Si Si O O O Si Si O Si O O Si O O O O O Si O Si O O O O Si O Si O Si O O O O O O O O O O O O O O O Hf Hf O O O O O Hf Hf Hf Hf O O O O O O O Hf O Hf Hf O Hf O Hf Hf O O O O O Hf O O O O O O Hf O O O Hf O O Hf Hf O Hf O O Hf O Hf Hf O Hf O O O O O O Hf Hf O O Yb Yb Yb O O Ga O O Ga O O Yb Ga O O O O Ga", "tags": "11011111001111111000010010000111011000100000100000101010101000101110011111122212122121211121221121222221222111211212211212111112221221221112221111111111111111111111", "positions_angstrom": [[1.24, 2.882, 13.632], [5.83, 6.468, 13.918], [5.498, 1.942, 7.84], [5.346, 7.483, 11.674], [6.927, 2.335, 12.796], [3.528, 7.905, 9.917], [2.475, 6.777, 9.462], [9.798, 0.115, 14.745], [8.62, 5.064, 6.74], [3.021, 6.167, 8.046], [2.266, 0.085, 11.152], [6.943, 5.398, 11.775], [4.908, 8.473, 10.51], [5.507, 1.939, 13.406], [2.232, 6.301, 13.217], [3.737, 3.324, 15.365], [9.791, 7.498, 13.673], [2.45, 4.68, 5.837], [6.457, 4.384, 8.069], [3.416, 8.642, 6.301], [3.221, 0.674, 7.48], [8.165, 5.906, 9.32], [1.993, 8.897, 7.097], [6.089, 3.212, 7.017], [9.928, 9.68, 11.866], [8.752, 9.887, 7.362], [2.376, 6.126, 6.531], [6.188, 8.374, 7.852], [5.011, 3.895, 6.014], [3.914, 1.687, 9.948], [2.636, 5.207, 12.111], [3.738, 0.675, 11.2], [9.232, 0.253, 6.062], [8.328, 5.984, 10.913], [9.068, 8.535, 12.546], [0.744, 7.982, 7.623], [3.233, 3.182, 7.832], [9.786, 8.64, 7.534], [1.056, 7.524, 9.158], [7.53, 5.58, 7.856], [8.826, 3.444, 6.641], [0.48, 1.343, 7.68], [0.002, 1.269, 6.12], [3.533, 9.895, 5.27], [2.273, 5.646, 10.595], [3.462, 3.5, 6.233], [7.404, 2.807, 6.17], [4.726, 8.61, 7.234], [8.807, 0.345, 8.681], [3.287, 2.171, 5.326], [8.285, 3.835, 17.89], [3.953, 1.818, 8.381], [1.919, 3.759, 12.45], [2.821, 0.724, 5.873], [4.279, 5.089, 12.177], [9.991, 2.781, 5.713], [4.231, 1.525, 12.488], [9.069, 2.975, 8.183], [5.554, 6.071, 12.37], [6.768, 6.92, 7.434], [9.789, 1.638, 8.74], [0.836, 6.633, 6.693], [0.888, 0.016, 14.498], [7.237, 9.408, 7.188], [4.78, 9.954, 11.079], [10.324, 1.739, 10.274], [9.385, 4.958, 11.506], [3.229, 7.18, 5.62], [1.272, 0.677, 5.359], [8.482, 7.519, 11.409], [4.039, 2.026, 16.329], [6.109, 8.5, 9.44], [1.663, 0.157, 15.946], [8.661, 5.508, 19.874], [8.64, 1.961, 19.814], [9.905, 5.445, 23.452], [1.848, 5.451, 23.491], [7.416, 3.703, 21.683], [7.849, 0.022, 15.006], [0.7, 0.196, 23.072], [7.88, 8.793, 16.024], [9.942, 3.695, 21.494], [1.849, 8.945, 23.491], [8.838, 7.127, 17.814], [4.649, 5.457, 23.433], [10.178, 0.342, 19.346], [3.28, 8.95, 21.956], [9.807, 3.736, 19.308], [1.785, 5.501, 17.362], [3.839, 8.935, 19.843], [4.651, 1.956, 23.434], [9.124, 8.934, 19.732], [9.942, 7.197, 21.495], [4.691, 7.202, 21.474], [0.473, 2.176, 18.81], [5.69, 2.267, 18.715], [8.533, 5.453, 21.979], [3.629, 7.109, 17.638], [8.532, 1.953, 21.978], [0.7, 7.198, 23.073], [7.418, 7.205, 21.683], [5.941, 0.205, 23.066], [4.65, 8.954, 23.43], [2.384, 8.849, 17.153], [0.701, 3.697, 23.073], [2.162, 0.197, 21.673], [4.69, 3.7, 21.478], [1.176, 7.48, 18.225], [1.133, 1.247, 13.305], [3.402, 5.505, 19.93], [5.942, 3.704, 23.066], [6.562, 0.246, 16.755], [6.663, 10.357, 19.174], [7.09, 5.455, 23.496], [3.41, 1.85, 19.835], [2.164, 3.7, 21.676], [9.905, 8.953, 23.45], [7.716, 9.029, 18.036], [4.902, 3.222, 14.252], [1.852, 1.946, 23.491], [3.76, 10.464, 17.723], [5.942, 7.205, 23.063], [6.468, 7.604, 18.83], [0.623, 5.237, 19.142], [4.61, 7.07, 19.369], [7.316, 5.744, 18.061], [10.212, 3.258, 14.01], [3.281, 1.95, 21.959], [7.092, 1.956, 23.501], [7.414, 0.206, 21.684], [4.289, 3.703, 19.314], [7.09, 8.956, 23.497], [3.28, 5.452, 21.958], [4.781, 0.3, 19.411], [2.161, 7.2, 21.672], [8.532, 8.956, 21.977], [8.945, 0.215, 17.818], [1.29, 10.145, 18.493], [0.28, 4.456, 16.638], [4.689, 0.203, 21.478], [9.91, 1.947, 23.447], [9.94, 0.193, 21.492], [10.109, 7.048, 19.349], [7.486, 1.739, 17.923], [2.192, 2.945, 14.934], [6.436, 6.352, 16.427], [4.442, 6.813, 15.565], [2.216, 1.604, 17.62], [7.776, 7.0, 14.797], [5.817, 0.652, 14.41], [5.664, 5.153, 18.958], [1.131, 7.455, 14.088], [8.346, 4.934, 14.792], [7.822, 9.091, 13.47], [9.319, 3.674, 15.76], [8.23, 2.105, 15.975], [4.053, 8.969, 15.756], [8.384, 3.846, 12.923], [4.783, 0.204, 16.002], [2.77, 3.773, 18.035], [1.481, 9.214, 13.799], [1.831, 7.185, 15.822], [3.575, 4.86, 15.891], [0.551, 0.485, 11.377]]}, "run_times": ["melt and quench of 2 cells with the learned potential PET-MAD, 64 runs (164 atoms): 2,583 to 5,877 s each on 4 vCPUs (AMD EPYC, Intel Xeon).", "r²SCAN relaxation in VASP, 128 runs (164 atoms): 961 to 6,635 s each on 16 vCPUs (AMD EPYC, Intel Xeon).", "HSE06 single point in VASP, 4 runs (164 atoms): 1,147 to 1,885 s each on 16 vCPUs (AMD EPYC, Intel Xeon)."]}